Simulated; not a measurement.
{"step": "Rh(EtCp)(cod)* → Rh(cod)* + (EtCp)*", "covered_by": "(EtCp)*, 2 in the cell, or 1.3 a nm²", "abbreviations": {"EtCp": "ethylcyclopentadienyl, C7H9", "cod": "1,5-cyclooctadiene, C8H12"}, "face": "Rh(111)", "about": "Part of a network of reactions for the thermal atomic layer deposition of Rh on itself. The slab was cut from the crystal at rev-vdW-DF2's lattice (a = 3.811 Å), and is 6.6 Å thick, with its lowest 50% of atoms held. In rev-vdW-DF2's tests of this slab with Cl, CO and an adatom, a finer k-mesh than the energies' moved an energy of adsorption by up to 0.01 eV (0.6%), a wider cell (where the site was the same) by 0.04 eV (2.1%), and more held layers by 0.06 eV (3.0%), where the percentages are of those energies' mean size. The clean slab has no moment in rev-vdW-DF2, but r²SCAN+rVV10 has a magnetic state that is 3 meV an atom lower, which isn't used.", "method": "Plane-wave PAW DFT in our DFT code. rev-vdW-DF2 made the structures and vibrations, from starts that learned potentials proposed, and r²SCAN+rVV10, optB88-vdW and RPBE are single points on those structures. optB88-vdW is close kin to rev-vdW-DF2, so their agreement shows little. RPBE has no dispersion, so it binds large fragments too weakly, to the slab and to each other. A star marks what is adsorbed. Energies are electronic, with no zero-point energy unless they say so. PET-MAD ran with D3 dispersion. The slab is Rh100, with its lowest 50 atoms held, in a cell of 1.57 nm² by 27.5 Å, with a dipole correction. Its k-mesh is 2×2 shifted for structures and 3×3 for energies, which are extrapolated from a Gaussian smearing of 0.2 eV. Each energy had a search for lower electronic states. rev-vdW-DF2's also tested for a magnet, and the other methods have spin only where it found one. In a bond or a structure the slab's atoms are marked (s) and the layer's (l), and z is from the slab's highest atom under the layer alone. Atoms count as bonded within 1.22 times the sum of their covalent radii plus 0.1 Å, and hollows of different stacking aren't told apart. Wavenumbers are with the slab held still, so by the reduced mass the stretch of a bond to one of its atoms is too low, by up to about half where that atom is much the lighter. The layer is held still too, so the stretch of a heavy atom's bond to one of its light atoms can be several times too low. The layer's copies are spectators, and whatever the equation names is added to them. Every structure has that same count, which stay whole on the slab but are arranged anew, and its energy is taken against the layer alone, as its own search arranged it, which needn't be the lowest way. What is added can squeeze the spectators into the rest of a small cell, which can cost more than on a wide face at this coverage. Only a metal atom that is added, bare or in a complex, may bond to spectators, and not if one of its ligands is their like. Any other bond to one counts as another species, and so as another step. Whether such a layer would form, or last at a process's temperature, isn't tested here. Each reactant and product is at its lowest found, in a cell of its own with the whole layer. But Rh(EtCp)(cod)* was sought by landing the free molecule, so a lower form may lie behind a barrier. A path may pass through such a form, and the values still count from the given one.", "the_layer_alone_in_rev-vdW-DF2": {"copies_by_their_bonds": {"C to 1 Rh (×5)": 2}}, "search": "The learned potential PET-MAD began 32 scans, tried tops in 96 further arrangements of the spectators, and refined the lowest. DFT tried 4 of its lowest paths, and a lower one may exist. Moves between sites, of the spectators too, are taken to be faster than the step.", "known_errors": ["Against 15 barriers of small molecules on Ru, Rh, Ir and NiAl, derived from measurements (three are those of functionals that match molecular beams, one of them RPBE), the mean absolute error was 0.41 eV (46% of the mean size) in rev-vdW-DF2, 0.50 (55%) in r²SCAN+rVV10, 0.35 (39%) in optB88-vdW and 0.16 (18%) in RPBE. On average rev-vdW-DF2 put the 7 from the gas 0.56 eV (77%) too low, the 5 splittings on the surface 0.29 eV (31%) too low and the 3 recombinations 0.28 eV (22%) too high. In rev-vdW-DF2, 29 differences between them of over 0.2 eV (0.87 on average) were 58% off, and 86% had the right sign. So rev-vdW-DF2 missed our pass mark (0.2 eV and 25%, with differences under 50% off and 85% right in sign). RPBE met it. Trends between faces are barely tested. No measured case had a halogen, a precursor or a large ligand, or was on Mo or a silicide.", "In all 26 whole reactions that were checked against tabulated enthalpies (of metal halides, carbonyls and RuO₄), all four methods put the way from the gaseous precursor to the film too far uphill, by a mean 1.6 to 1.9 eV a molecule (47% to 57% of the mean size). Their spread doesn't show this error, and how it's shared among the steps is unknown.", "That check is of clean faces. Among spectators only two values were checked, water's binding among O on Ru and CO's barrier to burning among O on Rh (with 0.44 of a layer, against the measured 0.5), and the mean absolute error was 0.18 eV (20% of the mean size) in rev-vdW-DF2, 0.33 (37%) in r²SCAN+rVV10, 0.18 (21%) in optB88-vdW and 0.27 (30%) in RPBE. These are too few for a pass.", "A lower arrangement may exist. A fragment that is no step's reactant has seldom had such a start.", "It found one for 1 of the 2 that had none.", "In 14 random cases with no spin in the narrower cells, VASP's r²SCAN+rVV10 gave the saddles' heights over their two ends within 0.008 eV of this program's on average (1.0% of their mean size), and 0.04 eV at worst."], "outcome": "On the lowest proposed path DFT couldn't converge this step's saddle, so the barrier is only an estimate, which may be too high or too low. The top is no stationary point: DFT relaxed it with its reacting coordinates held where PET-MAD's path was highest, and with springs on any other bond within the adsorbate that was about to part. Its distances from the slab were held too, as a first relaxation slid away from that point or was otherwise unsound. ", "in_rev-vdW-DF2": {"apart": {"Rh(EtCp)(cod)*": "C to 1 Rh (×2)"}, "at_the_top": {"bonds_to_the_slab_Å": {"C9–Rh(s)": [2.2], "C10–Rh(s)": [2.27], "C12–Rh(s)": [2.18], "C14–Rh(s)": [2.16], "C16–Rh(s)": [2.11]}, "own_bonds_Å": {"C2–C6": 1.52, "C6–C9": 1.51, "Rh1–C10": 2.33, "C9–C10": 1.46, "C10–C12": 1.48, "C12–C14": 1.44, "C9–C16": 1.49, "C14–C16": 1.48, "Rh1–C18": 2.1, "Rh1–C20": 2.1, "C18–C20": 1.43, "C20–C22": 1.52, "C22–C25": 1.55, "Rh1–C28": 2.11, "C25–C28": 1.51, "Rh1–C30": 2.11, "C28–C30": 1.42, "C30–C32": 1.52, "C18–C35": 1.51, "C32–C35": 1.54}, "bader_charge_e": -0.08, "bader_charges_e": {"Rh1": 0.38, "C2": 0.0, "C6": 0.04, "C9": -0.09, "C10": -0.2, "C12": -0.09, "C14": -0.09, "C16": -0.09, "C18": -0.08, "C20": -0.07, "C22": 0.05, "C25": 0.05, "C28": -0.07, "C30": -0.08, "C32": 0.05, "C35": 0.06}, "work_function_eV": {"the_layer_alone": 4.13, "with_it": 3.46}, "moment_of_the_cell_μB": 0.56, "wavenumbers_cm-1": "56i 19 39 44 48 71 90 103 125 135 165 177 180 233 235 249 259 308 322 335 356 383 387 429 434 454 484 520 534 578 593 657 664 679 725 739 756 759 771 788 799 803 823 846 849 867 868 912 936 940 945 954 957 972 985 1015 1023 1027 1055 1062 1106 1134 1149 1151 1164 1190 1199 1206 1211 1229 1271 1277 1282 1297 1306 1307 1310 1341 1344 1345 1348 1382 1400 1404 1410 1422 1436 1438 1440 1463 2653 2789 2828 2856 2892 2894 2932 2948 2953 2957 2978 2981 2985 2989 2992 2998 3008 3017 3020 3048 3086", "to_the_nearest_spectators_Å": ["H29–H(l) 2.01", "H23–H(l) 2.52"]}}, "notes": ["The clean face's top is no saddle.", "In RPBE the reactant lies above the free molecule at this structure, so barriers and rates from that state mean little there."], "doubts": ["The barrier to getting through the layer from the gas has no estimate here, and may be what limits this step.", "Some of these results are doubtful; see the notes after them."], "notes_on_the_results": {"doubts": ["The top has a moment, but r²SCAN+rVV10 would make the whole slab a magnet. So that method ran without spin, and its energy includes rev-vdW-DF2's change with spin, of -0.03 eV."]}, "run_times": ["a search for a fragment's layers with the learned potential PET-MAD (196 atoms): 5,414 s on 16 vCPUs (AMD EPYC).", "anneals by molecular dynamics, and relaxations with a learned potential, and not DFT (132 atoms): 115 s on one shared H100.", "relaxations with a learned potential, and not DFT (132 atoms): 2 s on one shared H100.", "rev-vdW-DF2 relaxation of a slab in our DFT code, 4 runs (132 atoms): 278 to 805 s each on 16 vCPUs (AMD EPYC).", "rev-vdW-DF2 single point on a slab in our DFT code, with a search for lower electronic states, 3 runs (132 to 169 atoms): 97 to 1,802 s each on 16 vCPUs (AMD EPYC, Intel Xeon).", "a search for a fragment's poses with the learned potential PET-MAD (137 atoms): 1,999 s on 16 vCPUs (Intel Xeon).", "a search for a step's saddles with the learned potential PET-MAD, 2 runs (137 to 169 atoms): 4,369 to 4,645 s each on 16 vCPUs (Intel Xeon).", "a search for a fragment's poses among spectators with the learned potential PET-MAD (169 atoms): 812 s on 16 vCPUs (Intel Xeon).", "rev-vdW-DF2 search for a saddle and its ends in our DFT code, with the learned potential PET-MAD choosing the steps (169 atoms): 33,468 s on 16 vCPUs (Intel Xeon).", "r²SCAN+rVV10 single point on a slab in our DFT code, with a search for lower electronic states, 2 runs (132 to 169 atoms): 724 to 1,250 s each on 16 vCPUs (AMD EPYC, Intel Xeon).", "optB88-vdW single point on a slab in our DFT code, with a search for lower electronic states (132 atoms): 244 s on 16 vCPUs (AMD EPYC).", "RPBE single point on a slab in our DFT code, with a search for lower electronic states (132 atoms): 162 s on 16 vCPUs (AMD EPYC).", "rev-vdW-DF2 relaxation of a held top in our DFT code, with the learned potential PET-MAD choosing the steps (169 atoms): 633 s on 16 vCPUs (Intel Xeon).", "rev-vdW-DF2 single point on a slab in our DFT code, with a search for lower electronic states (169 atoms): 506 s on 32 vCPUs (AMD EPYC).", "optB88-vdW single point on a slab in our DFT code, with a search for lower electronic states (169 atoms): 1,692 s on 32 vCPUs (Intel Xeon).", "RPBE single point on a slab in our DFT code, with a search for lower electronic states (169 atoms): 369 s on 32 vCPUs (AMD EPYC).", "rev-vdW-DF2 force constants of an adsorbate by finite differences in our DFT code, 7 runs (169 atoms): 3,130 to 7,943 s each on 16 vCPUs (AMD EPYC, Intel Xeon)."]}